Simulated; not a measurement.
{"formula": "BaSrCa2Pd", "space_group": "P4/mmm", "property": "electric field gradients and quadrupole couplings", "method": {"name": "r²SCAN", "program": "our DFT code", "known_error": "These runs use our DFT code's usual PAW data, as the ground state did."}, "notes": ["The gradients are for atoms at rest. Vzz is the tensor's principal value of largest size. A coupling is the size of eQVzz/h, for the isotope's tabulated quadrupole moment Q (Stone, IAEA, INDC(NDS)-0833, 2021).", "The gradients are those of the magnetic state, whose order, uneven filling of the orbitals or slight distortion can give a site a gradient or an asymmetry that the structure's symmetry forbids. Where it makes a site's atoms differ, the largest is given. An NQR line leaves out the hyperfine field of that order, which would split it.", "The remaining notes are on the crystal's structure and ground state.", "r²SCAN can give a metal moments that are too large, or that the real one lacks, and can choose the wrong order."], "caution": "Some of these results are doubtful; see the notes after them.", "values": {"sites": {"Ba": {"Vzz_1e21_V_per_m2": -1.16, "asymmetry": 0.0, "Vzz_axis": "along c", "isotope": "137Ba", "quadrupole_coupling_size_MHz": 6.62, "highest_NQR_line_MHz": 3.31}, "Sr": {"Vzz_1e21_V_per_m2": -8.86, "asymmetry": 0.0, "isotope": "87Sr", "quadrupole_coupling_size_MHz": 65.4, "highest_NQR_line_MHz": 10.9}, "Ca": {"Vzz_1e21_V_per_m2": -4.28, "asymmetry": 0.06, "isotope": "43Ca", "quadrupole_coupling_size_MHz": 4.23, "highest_NQR_line_MHz": 0.905}, "Pd": {"Vzz_1e21_V_per_m2": 1.56, "asymmetry": 0.0, "isotope": "105Pd", "quadrupole_coupling_size_MHz": 25.0, "highest_NQR_line_MHz": 7.49}}}, "structure": {"cell": {"a": 5.86, "c": 6.052}, "sites": [["Ba", "1a", 0, 0, 0], ["Sr", "1c", 0.5, 0.5, 0], ["Ca", "2e", 0, 0.5, 0.5], ["Pd", "1d", 0.5, 0.5, 0.5]], "relaxed_in": "r²SCAN", "starting_structure": "a calculated one from the Alexandria database"}, "ground_state": {"method": "r²SCAN", "program": "our DFT code", "energy_above_hull_meV_per_atom": null, "magnetic_order": "ferromagnetic"}, "notes_on_the_results": {"notes": ["The gradient at Pd is what is left of large parts that cancel. In our repeats of gradients over 0.3 × 10²¹ V/m² that passed our other checks, our DFT code's and VASP's sizes differed by over a quarter at 3 of 36 sites of Pd.", "At Sr, Ca and Pd, a coarser mesh of k-points may change the gradient by up to a quarter, or by 0.04 × 10²¹ V/m² where it is small.", "The remaining notes are on the crystal's structure and ground state.", "We don't give the energy above the hull, which is in doubt."]}, "run_times": {"this_property": ["Our DFT code, r²SCAN single point with electric field gradients (5 atoms, 1,800 k-points, spin-polarised): 2.7 min on 4 vCPUs (Intel Xeon).", "Our DFT code, r²SCAN single point with electric field gradients on a coarser k-mesh as a check (5 atoms, 896 k-points, spin-polarised): 58 s on 4 vCPUs (Intel Xeon).", "Together these used 15 vCPU-minutes."]}}